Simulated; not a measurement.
{"formula": "BaCu2Zn5", "space_group": "Immm", "property": "orbital make-up of the electronic states", "method": {"name": "r²SCAN, with Löwdin's projections of the states", "program": "our DFT code", "known_error": "In our tests on 61 crystals, our DFT code and VASP agreed within 0.05 eV on a centre and 1 point on a share nine times in ten, but another choice of orbitals often changes a share by 10 to 60% of itself, and typically moves a centre by 0.1 eV, or by 0.3 for an early metal's d and 0.7 for a metal's p."}, "notes": ["Our DFT code projects the states on free atoms' orbitals, made orthogonal by Löwdin's method, and our own script averages over energy, so counts and shares are approximate.", "A shell's centre is the mean energy of the middle 80% of its filled states, over all its element's atoms, and its marks are the means around their 10% and 90% points. Its count includes its share of the bonds, so a formally empty shell has one too.", "In our tests against measurement (in arXiv:1505.05245 and arXiv:2007.11150), r²SCAN put the d states of Zn and Cd 1.6 to 3.2 eV too high.", "Energies are from the Fermi level, and states are counted down to −12 eV, or −17 for Ba 5p and Zn 3d. A shell may have gaps between its marks, so its centre is a mean and needn't be a level. Weight in a distant band can pull a mark far out, and the centre too.", "Densities of states are of both spins, and are converged to about 5%, except beside narrow peaks and in dips. Those at the Fermi level are averaged over about 0.1 eV, so beside a steep edge they take in its tail.", "The empty d shell of Ba is projected on for the shares, and not for the counts.", "The d shell of Ba is wide enough to take in part of the neighbours' states, so its weight at the Fermi level can be too high.", "These states are calculated without spin–orbit coupling, which would split Ba 5p."], "caution": "Some of these results are doubtful; see the notes after them.", "structure": {"cell": {"a": 4.073, "b": 7.168, "c": 10.106}, "sites": [["Ba", "2a", 0, 0, 0], ["Cu", "4j", 0.5, 0, 0.2621], ["Zn", "2d", 0.5, 0, 0.5], ["Zn", "8l", 0, 0.1805, 0.3359]], "relaxed_in": "r²SCAN", "starting_structure": "a calculated one from the Alexandria database"}, "values": {"filled_shells": {"Ba 5p": {"electrons_per_atom": 6.0, "centre_eV": -13.42, "lower_mark_eV": -13.6, "upper_mark_eV": -13.0}, "Cu 3d": {"electrons_per_atom": 9.8, "centre_eV": -3.29, "lower_mark_eV": -4.0, "upper_mark_eV": -2.7}, "Zn 3d": {"electrons_per_atom": 10.0, "centre_eV": -7.34, "lower_mark_eV": -7.8, "upper_mark_eV": -7.0}}, "states_at_the_fermi_level_per_eV_per_atom": 0.49, "mean_states_per_eV_per_atom_in_ranges_from_the_fermi_level": {"−1.5 to 0 eV": 0.38, "−0.3 to 0 eV": 0.47, "0 to 0.3 eV": 0.47, "0 to 1.5 eV": 0.36}, "shares_at_the_fermi_level_percent": {"Ba 5d": 25, "Cu 3d": 4, "Zn 3d": 1, "the rest": 70}, "states_at_the_fermi_level_per_eV_per_atom_of_its_element": {"Ba 5d": 1.0, "Cu 3d": 0.071, "Zn 3d": 0.007}}, "ground_state": {"method": "r²SCAN", "program": "our DFT code", "energy_above_hull_meV_per_atom": 98, "magnetic_order": "none"}, "notes_on_the_results": {"notes": ["Within 1.5 eV of the Fermi level the density of states, per eV and atom and averaged over about 0.1 eV, is highest (0.49) at the Fermi level. Within 1.5 eV of the Fermi level it is lowest (0.25) at +1.15 eV.", "The rest of the states lies in shells that aren't named, such as most elements' outer s, or in no orbital, as between the atoms. At the Fermi level it is so large that the named shells are a poor description. Most metals' empty p shells aren't projected on, so their neighbours' counts and shares take in part of that weight."]}, "run_times": {"this_property": ["Our DFT code, r²SCAN single point with density of states, 2 runs (8 atoms, 10×10×10 k-mesh, 19×19×19 k-mesh for the density of states): 30 to 70 s each on 16 vCPUs.", "Of these, the runs added for the analysis of the shells (methods run: r²SCAN) used 8.0 vCPU-minutes.", "Of these, the runs added for the analysis of the Fermi level (methods run: r²SCAN) used 19 vCPU-minutes.", "A calculation may also rest on runs that weren't added for it."]}}